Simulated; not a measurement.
{"series": "Clean interfaces of W(110), by the oxide", "what_changes": "the oxide", "about": "These values are gathered from the members' own records, and the series may have further members that aren't given here. A pair of members is compared in the methods that have both. The methods disagree on it if two put it in opposite orders, each by more than any stated margin, and it's otherwise too close to tell if one is within that margin. Signs are counted likewise. A percentage is null where the mean size is within the margin. Agreement between methods doesn't show that they're right.", "quantities": [{"quantity": "the barrier for electrons, in eV", "methods_and_checks": [{"for": ["amorphous Al₂O₃ between W(110) electrodes with 6.2 more O per nm², interface 1", "amorphous Al₂O₃ between W(110) electrodes with 6.2 more O per nm², interface 2", "amorphous Al₂O₃ between W(110) electrodes, interface 1", "amorphous Al₂O₃ between W(110) electrodes, interface 2", "amorphous HfO₂ between W(110) electrodes with 6.2 more O per nm², interface 1", "amorphous HfO₂ between W(110) electrodes with 6.2 more O per nm², interface 2", "amorphous HfO₂ between W(110) electrodes, interface 1", "amorphous HfO₂ between W(110) electrodes, interface 2", "amorphous SiO₂ between W(110) electrodes with 1.8 more O per nm², interface 1", "amorphous SiO₂ between W(110) electrodes with 1.8 more O per nm², interface 2"], "about": "Plane-wave PAW DFT, with waves that fade out about a cutoff of 510 eV and end at 561, a shifted 2×2×1 k-mesh and 0.2 eV of Gaussian smearing, extrapolated to none. The meta-GGA r²SCAN relaxed all the atoms. The screened hybrid HSE06, the meta-GGA LAK and the GGA PBEsol are single points on its structures. Each functional's last run had a search for lower electronic states, and a free spin unless a note says otherwise. A hybrid gives the oxide the widest gap of these, and is the least suited to the metal. The oxide's band edges are its bulk's in the same functional, lined up by the potential at its inner atoms. A glass's lie in the tails of its bands. A barrier comes from a straight line through the oxide's inner potentials, extended towards the metal, though in a glass they can bend. That failed our check, as it did no better between like cases than predicting no change. Against 8 measured barriers for electrons, in stacks with oxidised interfaces, HSE06 was 0.80 eV off on average (25% of their size), mostly too low. That failed our check, as it did no better between like cases than predicting no change. A defect's shift of the barrier had the measured sign in 9 of 9 cases in HSE06, as a median over sites, though 7 of those medians were under 0.1 eV. No formation energy or size of a shift was checked."}, {"for": ["monoclinic HfO₂(010) between W(110) electrodes with 5.6 more O per nm², interface 1", "monoclinic HfO₂(010) between W(110) electrodes with 5.6 more O per nm², interface 2", "monoclinic HfO₂(010) between W(110) electrodes, interface 1", "monoclinic HfO₂(010) between W(110) electrodes, interface 2"], "about": "Plane-wave PAW DFT, with waves that fade out about a cutoff of 510 eV and end at 561, a shifted 2×2×1 k-mesh and 0.2 eV of Gaussian smearing, extrapolated to none. The meta-GGA r²SCAN relaxed all the atoms. The screened hybrid HSE06, the meta-GGA LAK and the GGA PBEsol are single points on its structures. Each functional's last run had a search for lower electronic states, and a free spin unless a note says otherwise. A hybrid gives the oxide the widest gap of these, and is the least suited to the metal. The oxide's band edges are its bulk's in the same functional, lined up by the potential at its inner atoms. That failed our check, as it did no better between like cases than predicting no change. Against 8 measured barriers for electrons, in stacks with oxidised interfaces, HSE06 was 0.80 eV off on average (25% of their size), mostly too low. That failed our check, as it did no better between like cases than predicting no change. A defect's shift of the barrier had the measured sign in 9 of 9 cases in HSE06, as a median over sites, though 7 of those medians were under 0.1 eV. No formation energy or size of a shift was checked."}], "members": [{"member": "amorphous Al₂O₃ between W(110) electrodes with 6.2 more O per nm², interface 1", "HSE06": 1.41, "PBEsol": 0.68}, {"member": "amorphous Al₂O₃ between W(110) electrodes with 6.2 more O per nm², interface 2"}, {"member": "amorphous Al₂O₃ between W(110) electrodes, interface 1"}, {"member": "amorphous Al₂O₃ between W(110) electrodes, interface 2", "HSE06": 1.46, "LAK": 1.17, "r²SCAN": 1.12, "PBEsol": 0.73}, {"member": "amorphous HfO₂ between W(110) electrodes with 6.2 more O per nm², interface 1"}, {"member": "amorphous HfO₂ between W(110) electrodes with 6.2 more O per nm², interface 2", "r²SCAN": 1.0}, {"member": "amorphous HfO₂ between W(110) electrodes, interface 1", "note": "In r²SCAN this glass's bands lie about 0.3 eV lower in its middle than near its faces, which a charged defect feels, and which the given edges average out. ", "HSE06": 1.6, "LAK": 1.29, "r²SCAN": 1.22, "PBEsol": 1.01}, {"member": "amorphous HfO₂ between W(110) electrodes, interface 2", "note": "In r²SCAN this glass's bands lie about 0.3 eV lower in its middle than near its faces, which a charged defect feels, and which the given edges average out. ", "HSE06": 1.48, "LAK": 1.19, "PBEsol": 0.95}, {"member": "amorphous SiO₂ between W(110) electrodes with 1.8 more O per nm², interface 1", "HSE06": 2.82, "LAK": 2.27, "r²SCAN": 2.51, "PBEsol": 2.14}, {"member": "amorphous SiO₂ between W(110) electrodes with 1.8 more O per nm², interface 2", "HSE06": 2.91, "LAK": 2.33, "r²SCAN": 2.57, "PBEsol": 2.19}, {"member": "monoclinic HfO₂(010) between W(110) electrodes with 5.6 more O per nm², interface 1", "HSE06": 1.46, "LAK": 1.19, "PBEsol": 0.84}, {"member": "monoclinic HfO₂(010) between W(110) electrodes with 5.6 more O per nm², interface 2", "HSE06": 1.95, "LAK": 1.65, "r²SCAN": 1.51, "PBEsol": 1.22}, {"member": "monoclinic HfO₂(010) between W(110) electrodes, interface 1", "HSE06": 1.43, "LAK": 1.17, "r²SCAN": 1.04}, {"member": "monoclinic HfO₂(010) between W(110) electrodes, interface 2", "HSE06": 1.84, "LAK": 1.6, "r²SCAN": 1.45, "PBEsol": 1.17}]}, {"quantity": "the barrier for holes, in eV", "methods_and_checks": [{"for": ["amorphous Al₂O₃ between W(110) electrodes with 6.2 more O per nm², interface 1", "amorphous Al₂O₃ between W(110) electrodes with 6.2 more O per nm², interface 2", "amorphous Al₂O₃ between W(110) electrodes, interface 1", "amorphous Al₂O₃ between W(110) electrodes, interface 2", "amorphous HfO₂ between W(110) electrodes with 6.2 more O per nm², interface 1", "amorphous HfO₂ between W(110) electrodes with 6.2 more O per nm², interface 2", "amorphous HfO₂ between W(110) electrodes, interface 1", "amorphous HfO₂ between W(110) electrodes, interface 2", "amorphous SiO₂ between W(110) electrodes with 1.8 more O per nm², interface 1", "amorphous SiO₂ between W(110) electrodes with 1.8 more O per nm², interface 2"], "about": "Plane-wave PAW DFT, with waves that fade out about a cutoff of 510 eV and end at 561, a shifted 2×2×1 k-mesh and 0.2 eV of Gaussian smearing, extrapolated to none. The meta-GGA r²SCAN relaxed all the atoms. The screened hybrid HSE06, the meta-GGA LAK and the GGA PBEsol are single points on its structures. Each functional's last run had a search for lower electronic states, and a free spin unless a note says otherwise. A hybrid gives the oxide the widest gap of these, and is the least suited to the metal. The oxide's band edges are its bulk's in the same functional, lined up by the potential at its inner atoms. A glass's lie in the tails of its bands. A barrier comes from a straight line through the oxide's inner potentials, extended towards the metal, though in a glass they can bend. That failed our check, as it did no better between like cases than predicting no change. Against 8 measured barriers for electrons, in stacks with oxidised interfaces, HSE06 was 0.80 eV off on average (25% of their size), mostly too low. That failed our check, as it did no better between like cases than predicting no change. A defect's shift of the barrier had the measured sign in 9 of 9 cases in HSE06, as a median over sites, though 7 of those medians were under 0.1 eV. No formation energy or size of a shift was checked."}, {"for": ["monoclinic HfO₂(010) between W(110) electrodes with 5.6 more O per nm², interface 1", "monoclinic HfO₂(010) between W(110) electrodes with 5.6 more O per nm², interface 2", "monoclinic HfO₂(010) between W(110) electrodes, interface 1", "monoclinic HfO₂(010) between W(110) electrodes, interface 2"], "about": "Plane-wave PAW DFT, with waves that fade out about a cutoff of 510 eV and end at 561, a shifted 2×2×1 k-mesh and 0.2 eV of Gaussian smearing, extrapolated to none. The meta-GGA r²SCAN relaxed all the atoms. The screened hybrid HSE06, the meta-GGA LAK and the GGA PBEsol are single points on its structures. Each functional's last run had a search for lower electronic states, and a free spin unless a note says otherwise. A hybrid gives the oxide the widest gap of these, and is the least suited to the metal. The oxide's band edges are its bulk's in the same functional, lined up by the potential at its inner atoms. That failed our check, as it did no better between like cases than predicting no change. Against 8 measured barriers for electrons, in stacks with oxidised interfaces, HSE06 was 0.80 eV off on average (25% of their size), mostly too low. That failed our check, as it did no better between like cases than predicting no change. A defect's shift of the barrier had the measured sign in 9 of 9 cases in HSE06, as a median over sites, though 7 of those medians were under 0.1 eV. No formation energy or size of a shift was checked."}], "members": [{"member": "amorphous Al₂O₃ between W(110) electrodes with 6.2 more O per nm², interface 1", "HSE06": 4.03, "LAK": 3.38, "r²SCAN": 3.26, "PBEsol": 2.94}, {"member": "amorphous Al₂O₃ between W(110) electrodes with 6.2 more O per nm², interface 2", "HSE06": 3.89, "r²SCAN": 3.13, "PBEsol": 2.82}, {"member": "amorphous Al₂O₃ between W(110) electrodes, interface 1"}, {"member": "amorphous Al₂O₃ between W(110) electrodes, interface 2", "HSE06": 3.98, "LAK": 3.31, "r²SCAN": 3.25, "PBEsol": 2.88}, {"member": "amorphous HfO₂ between W(110) electrodes with 6.2 more O per nm², interface 1", "HSE06": 4.11, "LAK": 3.47, "r²SCAN": 3.37, "PBEsol": 3.04}, {"member": "amorphous HfO₂ between W(110) electrodes with 6.2 more O per nm², interface 2", "HSE06": 4.22, "LAK": 3.56, "r²SCAN": 3.45, "PBEsol": 3.1}, {"member": "amorphous HfO₂ between W(110) electrodes, interface 1", "note": "In r²SCAN this glass's bands lie about 0.3 eV lower in its middle than near its faces, which a charged defect feels, and which the given edges average out. ", "HSE06": 3.96, "LAK": 3.3, "r²SCAN": 3.22, "PBEsol": 2.88}, {"member": "amorphous HfO₂ between W(110) electrodes, interface 2", "note": "In r²SCAN this glass's bands lie about 0.3 eV lower in its middle than near its faces, which a charged defect feels, and which the given edges average out. ", "HSE06": 4.07, "LAK": 3.39, "r²SCAN": 3.3, "PBEsol": 2.94}, {"member": "amorphous SiO₂ between W(110) electrodes with 1.8 more O per nm², interface 1", "HSE06": 4.65, "LAK": 3.95, "r²SCAN": 3.85, "PBEsol": 3.49}, {"member": "amorphous SiO₂ between W(110) electrodes with 1.8 more O per nm², interface 2", "HSE06": 4.56, "LAK": 3.88, "r²SCAN": 3.79, "PBEsol": 3.44}, {"member": "monoclinic HfO₂(010) between W(110) electrodes with 5.6 more O per nm², interface 1", "HSE06": 4.23, "LAK": 3.62, "r²SCAN": 3.5, "PBEsol": 3.14}, {"member": "monoclinic HfO₂(010) between W(110) electrodes with 5.6 more O per nm², interface 2", "HSE06": 3.73, "LAK": 3.15, "r²SCAN": 3.07, "PBEsol": 2.76}, {"member": "monoclinic HfO₂(010) between W(110) electrodes, interface 1", "HSE06": 4.25, "LAK": 3.63, "r²SCAN": 3.54, "PBEsol": 3.19}, {"member": "monoclinic HfO₂(010) between W(110) electrodes, interface 2", "HSE06": 3.84, "LAK": 3.21, "r²SCAN": 3.14, "PBEsol": 2.8}]}]}